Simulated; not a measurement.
{"formula": "In7IrVO8", "space_group": "F-43m", "property": "electronic permittivity and Born charges", "method": {"name": "HSE06 perturbation theory, with the ions held, on the structure from r²SCAN, in its magnetic order and averaged over that order's domains", "program": "dft", "known_error": "In our tests of HSE06 on 15 magnetic insulators, beside four in which it gave no value or didn't finish, the electronic permittivity was typically 6% from the measured one, and no crystal's mean error was much over 10%, except in two compounds of Eu, whose values were 20 and 51% too high."}, "notes": ["The indices and the reflectance, at normal incidence, hold well below the gap and above the vibrations, and the polarisability is by Clausius and Mossotti's relation.", "Tensors have x along a and y in the plane of a and b, and a Born tensor is that of the atom at its site's listed position, with a row for each direction of the field. An element's sites are numbered in the structure's order.", "The structure's stability wasn't tested in HSE06.", "The values leave out spin–orbit coupling.", "The remaining notes are on the crystal's structure and ground state.", "r²SCAN can choose the wrong magnetic order, or give one to a crystal that really has none."], "caution": "Some of these results are doubtful; see the notes after them.", "values": {"electronic_permittivity": 6.18, "refractive_index": 2.49, "principal_refractive_indices": [2.486, 2.486, 2.486], "birefringence": 0.0, "reflectance_below_the_gap": 0.182, "electronic_polarisability_Å3_per_formula_unit": 39.9, "electronic_permittivity_tensor": [[6.18, 0, 0], [0, 6.18, 0], [0, 0, 6.18]], "born_charges_e": [{"site": "In1", "mean": 3.32}, {"site": "In2", "mean": 3.1, "tensor": [[3.25, 0, 0], [0, 3.02, 0.06], [0, 0.06, 3.02]]}, {"site": "Ir", "mean": -3.44}, {"site": "V", "mean": 3.97}, {"site": "O1", "mean": -2.82, "tensor": [[-2.82, -0.32, -0.32], [-0.32, -2.82, -0.32], [-0.32, -0.32, -2.82]]}, {"site": "O2", "mean": -2.79, "tensor": [[-2.79, 0.41, 0.41], [0.41, -2.79, 0.41], [0.41, 0.41, -2.79]]}]}, "structure": {"cell": {"a": 10.186}, "sites": [["In", "4a", 0, 0, 0], ["In", "24g", 0.5009, 0.25, 0.25], ["Ir", "4c", 0.25, 0.25, 0.25], ["V", "4b", 0.5, 0.5, 0.5], ["O", "16e", 0.6023, 0.6023, 0.6023], ["O", "16e", 0.8801, 0.8801, 0.8801]], "relaxed_in": "r²SCAN", "starting_structure": "a calculated one from the Open Quantum Materials Database"}, "ground_state": {"method": "r²SCAN", "program": "dft", "energy_above_hull_meV_per_atom": 0, "magnetic_order": "antiferromagnetic", "kind_of_order_is_decided_in_this_method": false}, "notes_on_the_results": {"notes": ["Where the gap without exact exchange is narrow or closed, as it is here, HSE06's electronic permittivity can be far off.", "The remaining notes are on the crystal's structure and ground state.", "The magnetic order is undecided, since the orders that were compared may have ended in different structures or states.", "A distortion to a lower symmetry shifts atoms by up to 0.04 Å, which is averaged out in the structure that is given.", "The ground state's band edges weren't searched for again with spin–orbit coupling, so its gap with that may be too wide.", "Without a U, the gap in r²SCAN of a compound with moments on an open d shell can be several times too narrow."]}, "run_times": {"this_property": ["HSE06 single point (34 atoms, 3×3×3 k-mesh, spin-polarised): 8.8 min on 16 vCPUs (Intel Xeon).", "HSE06 DFPT permittivity and Born charges with their ground state (34 atoms, 3×3×3 k-mesh, further k-points of its own for the field's response, spin-polarised): 69 min on 32 vCPUs (Intel Xeon).", "Together these used 39 vCPU-hours."]}}